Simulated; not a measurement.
{"formula": "MnAs2O7", "space_group": "P2_1", "property": "band gap and magnetic moments under pressure", "method": {"name": "r²SCAN+U (U = 1.7 eV on Mn), from cells of slightly less and more volume with the shape and atoms relaxed, at 0 K", "program": "dft", "known_error": "In our tests of r²SCAN on nine mostly stiff crystals without moments, the gap's dE/d ln V was on average 1.0 eV from the measured one and its dE/dP 7 meV per GPa, though a soft crystal's error per GPa can be many times that, and those tests say nothing of a magnet's slopes."}, "notes": ["The remaining notes are on the crystal's structure and ground state.", "In our tests on oxides, the gap in r²SCAN with a U missed measured ones by 0.5 eV on average, and was about as often too wide as too narrow.", "r²SCAN+U can choose the wrong magnetic order, or give one to a crystal that really has none."], "caution": "The crystal's structure or ground state is in some doubt; see the notes after the results.", "values": {"gap_slope_with_pressure_meV_per_GPa": 87.7, "gap_slope_with_log_volume_eV": -5.11, "least_direct_gap_slope_with_log_volume_eV": -5.43, "log_moment_slope_with_log_volume": 0.2, "hydrostatic_bulk_modulus_GPa": 58.3}, "structure": {"cell": {"a": 4.855, "b": 7.86, "c": 7.156, "beta": 105.8}, "sites": [["Mn", "2a", 0.2235, 0, 0.2321], ["As", "2a", 0.2201, 0.7341, 0.5991], ["As", "2a", 0.3948, 0.3258, 0.0047], ["O", "2a", 0.0748, 0.1928, 0.3297], ["O", "2a", 0.1013, 0.8433, 0.393], ["O", "2a", 0.133, 0.4687, 0.9559], ["O", "2a", 0.3061, 0.1219, 0.028], ["O", "2a", 0.3949, 0.8119, 0.1461], ["O", "2a", 0.4126, 0.886, 0.7607], ["O", "2a", 0.4189, 0.5601, 0.5899]], "relaxed_in": "r²SCAN+U (U = 1.7 eV on Mn)", "starting_structure": "a guess, made by putting other elements into another crystal's structure, and relaxing or resizing it with learned potentials"}, "ground_state": {"method": "r²SCAN+U", "program": "dft", "energy_above_hull_meV_per_atom": 15, "band_gap_eV": 2.03, "magnetic_order": "antiferromagnetic"}, "notes_on_the_results": {"notes": ["With 2% less and more volume (steps of 0.02 in ln V), and the shape and atoms relaxed, in the same magnetic order, the pressure changes by +1.19 and −1.14 GPa, which is a bulk modulus of 58.3 GPa. Each 1% of volume changes a by 0.21%, b by 0.53% and c by 0.07%, and the angles too.", "The r²SCAN+U gap changes by +99 meV when squeezed and by −105 meV when stretched, so dE/d ln V is −5.11 eV and dE/dP is 87.7 meV per GPa.", "The least direct gap changes by +105 meV when squeezed and by −112 meV when stretched, so its dE/d ln V is −5.43 eV and its dE/dP is 93.1 meV per GPa.", "The integral of the spin density's size, which is 0.34 μB per atom, changes by −0.37% when squeezed and by +0.43% when stretched, so d ln m/d ln V is 0.20.", "The remaining notes are on the crystal's structure and ground state.", "The crystal lies 15 meV per atom above another structure of this formula, one from our own calculations in space group P-1."]}, "run_times": {"this_property": ["r²SCAN+U relaxation in a fixed cell, 9 runs (40 atoms, 80 k-points, spin-polarised): from 1.9 min (4 steps) to 2.9 min (6 steps) on 16 vCPUs (AMD EPYC), summing to 21 min.", "r²SCAN+U single point with band energies, 3 runs (40 atoms, 80 k-points, spin-polarised): from 94 s (bands at 33 k-points) to 2.1 min (bands at 48 k-points) on 16 vCPUs (AMD EPYC), summing to 5.5 min.", "Together these used 7.1 vCPU-hours."]}}